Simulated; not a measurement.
{"formula": "NiCO3", "space_group": "R-3c", "property": "the elastic constants, and the bulk, shear and Young's moduli", "method": {"name": "small strains, starting from the crystal as relaxed in r²SCAN+rVV10", "program": "our DFT code", "run_in": "r²SCAN+rVV10", "as_run": ["Our DFT code strained the relaxed crystal, in r²SCAN+rVV10."], "by_quantity": ["bulk modulus: r²SCAN+rVV10, Hill's mean"], "in_general": "The cell is strained slightly along each independent direction, its atoms are relaxed, and the elastic constants are read from the stresses, in the ground state's own method and magnetic order. The moduli are Hill's means for a dense polycrystal at 0 K. They say how a perfect crystal gives at first, and nothing of when it yields or breaks. Our DFT code, VASP or ABINIT gives the forces and stresses, and our own scripts fit the constants to them. Outside our DFT code they also relax the atoms, and they correct VASP's stress for its cutoff."}, "notes": ["Our DFT code strained the relaxed crystal, in r²SCAN+rVV10."], "values": {"bulk_modulus_in_GPa": 154, "shear_modulus_in_GPa": 81, "Young's_modulus_in_GPa": 207}, "structure": {"cell": {"a": 4.583, "c": 14.525}, "sites": [["Ni", "6b", 0, 0, 0], ["C", "6a", 0, 0, 0.25], ["O", "18e", 0.2802, 0, 0.25]], "relaxed_in": "r²SCAN+rVV10", "starting_structure": "a measured one from the Crystallography Open Database"}, "notes_on_the_results": {"notes": ["Elastic constants in GPa (atoms relaxed under strains of about 1%, x along a and y in the plane of a and b): C₁₁ = 326, C₁₂ = 112, C₁₃ = 95.2, C₃₃ = 186, C₄₄ = 72.5, C₁₄ = 26.0.", "A polycrystal, by Hill's mean: bulk modulus 154 GPa, shear modulus 80.9 GPa, Young's modulus 207 GPa, Poisson's ratio 0.28."]}, "run_times": {"this_calculation": ["Our DFT code, r²SCAN+rVV10 relaxation in a fixed cell for the elastic constants, 5 runs (10 atoms, 200 k-points, spin-polarised): from 14 s (3 steps) to 77 s (4 steps) on 16 vCPUs (AMD EPYC), summing to 3.7 min."]}}